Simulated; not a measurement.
{"formula": "W2Co3Si", "space_group": "P6_3/mmc", "property": "magnetic moments under pressure", "method": {"name": "r²SCAN, from cells of slightly less and more volume with the shape and atoms relaxed, at 0 K", "program": "dft", "known_error": "In our tests of r²SCAN on three strongly magnetic metals, the net moment's fall with pressure was within 12% of the measured one in two of them, but three times too small in YFe₂, and in 29 crystals whose d ln m/d ln V was 1 or more, another meta-GGA found no magnetic order in half, and typically differed by a factor of two in the rest."}, "notes": ["The values leave out spin–orbit coupling.", "The remaining notes are on the crystal's structure and ground state.", "r²SCAN puts the magnetic metals Cr, Fe and Co too low in energy beside many of their compounds, so one that has been made can seem unstable, most of all where that element is among its competing phases."], "caution": "The crystal's structure or ground state is in some doubt; see the notes after the results.", "values": {"log_moment_slope_with_log_volume": 6.4, "hydrostatic_bulk_modulus_GPa": 311}, "structure": {"cell": {"a": 4.714, "c": 7.373}, "sites": [["W", "4f", "1/3", "2/3", 0.0641], ["Co", "6h", 0.8294, 0.6588, 0.25], ["Si", "2a", 0, 0, 0]], "relaxed_in": "r²SCAN", "starting_structure": "a calculated one, made by putting other elements into a structure from the Materials Project or the Crystallography Open Database and relaxing it with the learned potential PET-OMat"}, "ground_state": {"method": "r²SCAN", "program": "dft", "energy_above_hull_meV_per_atom": 24, "magnetic_order": "ferromagnetic", "kind_of_order_is_decided_in_this_method": false}, "notes_on_the_results": {"notes": ["With 2% less and more volume (steps of 0.02 in ln V), and the shape and atoms relaxed, in the same magnetic order, the pressure changes by +6.52 and −5.94 GPa, which is a bulk modulus of 311 GPa. Each 1% of volume changes a by 0.33% and c by 0.33%.", "The integral of the spin density's size, which is 0.15 μB per atom, changes by −10.35% when squeezed and by +15.23% when stretched, so d ln m/d ln V is 6.40. The net moment changes by −0.073 and +0.109 μB per formula unit.", "The remaining notes are on the crystal's structure and ground state.", "Another structure of this formula, one from our own calculations in space group Cmcm, lies 14 meV per atom below the crystal.", "The magnetic order is undecided, since the lowest states are too close to rank with confidence. DFT often gives a metal weak moments that the real one lacks, so this one's may not be real."]}, "run_times": {"this_property": ["r²SCAN relaxation in a fixed cell, 7 runs (12 atoms, 847 k-points, spin-polarised): from 18 s (3 steps) to 43 s (4 steps) on 16 vCPUs, summing to 3.2 min."]}}